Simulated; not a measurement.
{"formula": "Nb2Ru3Sn2", "space_group": "R3m", "property": "Seebeck coefficient against doping and temperature", "of": {"carriers": "holes"}, "method": {"name": "Boltzmann equation at a constant relaxation time, on r²SCAN's bands with spin–orbit coupling", "program": "The DFT code and BoltzTraP2 26.3.1", "known_error": "In our tests on 18 doped crystals with gaps under 1 eV in r²SCAN, it missed 76 measured coefficients by 24 μV/K in the median, and nine in ten by under 100."}, "notes": ["BoltzTraP2 interpolated the bands from 220 k-points that symmetry leaves distinct, and misses further points near the edges by about 2 meV.", "In an intermetallic compound of a transition metal, HSE06 can make the gap far too wide.", "The undoped values hang on the gap, and the coefficient above all on the assumption that electrons and holes have the same relaxation time.", "Each mass is that of one parabolic band with as many holes and the same conductivity or Seebeck coefficient. Those are of the holes alone, and count the undoped crystal's own among them.", "The values without an axis are for grains of all orientations side by side.", "While one sign of carrier conducts, the coefficient depends on how the relaxation time changes with energy, and not on its length. The second set of values has scattering in proportion to the density of states, which in doped crystals missed measurements by more, nearly always falling short, and sometimes had the wrong sign.", "Doping only moves the Fermi level in the static crystal's bands, which is crude at 10²¹ per cm³. Phonon drag and polarons are left out, and whether the crystal can be so doped or so heated isn't calculated.", "The remaining notes are on the crystal's structure and ground state.", "In an intermetallic compound, boride, carbide or silicide of a transition metal, the gap in r²SCAN can be too wide as well as too narrow."], "caution": "Some of these results are doubtful; see the notes after them.", "structure": {"cell": {"a": 4.44, "c": 21.544}, "sites": [["Nb", "3a", 0, 0, 0], ["Nb", "3a", 0, 0, 0.4931], ["Ru", "3a", 0, 0, 0.1235], ["Ru", "3a", 0, 0, 0.6191], ["Ru", "3a", 0, 0, 0.8717], ["Sn", "3a", 0, 0, 0.2535], ["Sn", "3a", 0, 0, 0.7425]], "relaxed_in": "r²SCAN", "starting_structure": "a calculated one from the Open Quantum Materials Database"}, "values": {"net_doping_per_cm3": [1e+18, 1e+19, 1e+20, 1e+21], "seebeck_coefficient_microvolt_per_K": {"300 K": [487, 353, 185, 55], "600 K": [-92, 145, 266, 106], "900 K": [-66, -26, 223, 149]}, "seebeck_coefficient_with_scattering_by_density_of_states_microvolt_per_K": {"300 K": [321, 251, 107, 34], "600 K": [-235, -116, 176, 61], "900 K": [-173, -165, 19, 81]}, "seebeck_coefficient_by_axis_microvolt_per_K": {"a": {"300 K": [519, 395, 209, 58], "600 K": [-68, 176, 281, 108], "900 K": [-36, 6, 244, 151]}, "c": {"300 K": [452, 305, 146, 48], "600 K": [-134, 90, 233, 97], "900 K": [-120, -87, 174, 142]}}, "conductivity_over_relaxation_time_1e18_per_ohm_m_s": {"300 K": [0.038, 0.35, 3.5, 33], "600 K": [0.64, 0.64, 3.4, 31], "900 K": [2.7, 2.6, 3.8, 28]}, "conductivity_over_relaxation_time_by_axis_1e18_per_ohm_m_s": {"a": {"300 K": [0.029, 0.28, 3.2, 37], "600 K": [0.6, 0.62, 3.5, 35], "900 K": [2.6, 2.6, 4.0, 31]}, "c": {"300 K": [0.054, 0.5, 3.9, 25], "600 K": [0.72, 0.68, 3.2, 23], "900 K": [2.9, 2.8, 3.4, 21]}}, "undoped_seebeck_coefficient_microvolt_per_K": {"300 K": -236, "600 K": -119, "900 K": -70}, "undoped_seebeck_coefficient_with_scattering_by_density_of_states_microvolt_per_K": {"300 K": -394, "600 K": -242, "900 K": -174}, "undoped_seebeck_coefficient_by_axis_microvolt_per_K": {"a": {"300 K": -269, "600 K": -97, "900 K": -41}, "c": {"300 K": -189, "600 K": -157, "900 K": -123}}, "undoped_conductivity_over_relaxation_time_1e18_per_ohm_m_s": {"300 K": 0.017, "600 K": 0.66, "900 K": 2.7}, "undoped_conductivity_over_relaxation_time_by_axis_1e18_per_ohm_m_s": {"a": {"300 K": 0.015, "600 K": 0.62, "900 K": 2.6}, "c": {"300 K": 0.022, "600 K": 0.74, "900 K": 3.0}}, "undoped_carriers_of_each_sign_per_cm3": {"300 K": 1.4e+17, "600 K": 5.8e+18, "900 K": 2.8e+19}, "fermi_level_below_the_valence_band_top_eV": {"300 K": [-0.09, -0.03, 0.05, 0.2], "600 K": [-0.15, -0.12, 0.0, 0.19], "900 K": [-0.18, -0.16, -0.07, 0.15]}, "conductivity_mass_in_electron_masses": {"300 K": [0.8, 0.8, 0.81, 0.86], "600 K": [0.83, 0.83, 0.84, 0.91], "900 K": [0.91, 0.91, 0.92, 1.0]}, "seebeck_mass_in_electron_masses": {"300 K": [1.5, 1.6, 1.8, 1.9], "600 K": [1.9, 1.9, 1.9, 1.9], "900 K": [1.9, 1.9, 2.0, 2.0]}, "highest_power_factor_over_relaxation_time_1e10_W_per_m_K2_s": {"300 K": 14, "600 K": 37, "900 K": 62}, "doping_at_that_power_factor_per_cm3": {"300 K": 3e+20, "600 K": 5e+20, "900 K": 1e+21}, "seebeck_coefficient_at_that_power_factor_microvolt_per_K": {"300 K": 117, "600 K": 145, "900 K": 149}, "gap_of_these_bands_eV": 0.26}, "ground_state": {"method": "r²SCAN", "program": "dft", "energy_above_hull_meV_per_atom": 0, "magnetic_order": "none"}, "notes_on_the_results": {"notes": ["The undoped crystal's own electrons and holes change the coefficient by 10 μV/K or more up to 10¹⁸ per cm³ at 300 K, up to 10¹⁹ at 600 K and up to 10²⁰ at 900 K, and the second set's often at heavier doping and lower temperature too. Those values, of which some even have their sign reversed, hang on the gap, and on giving electrons and holes the same relaxation time. HSE06 gives these bands a gap of 0.69 eV.", "The bands have a gap of 0.26 eV, against a gap of 0.27 eV without spin–orbit coupling.", "Within 0.3 eV of their top, the valence bands have maxima at Γ (one valley), at Γ (one valley, 0.04 eV lower) and at Γ (one valley, 0.06 eV lower).", "The highest power factor is sought among the dopings of 10¹⁷ to 10²¹ per cm³ that give the coefficient the carriers' own sign, and leave the Fermi level within 0.5 eV of the gap. At 900 K it is still rising at one of those limits."]}, "run_times": {"this_property": ["r²SCAN+SOC single point with band energies, 3 runs (7 atoms, 196 k-points): from 14 s (bands at 42 k-points) to 21 s (bands at 111 k-points) on 16 vCPUs (AMD EPYC), summing to 55 s.", "BoltzTraP2, band interpolation and Boltzmann transport (7 atoms, 18 bands, 220 irreducible k-points): 8 s on 4 vCPUs (Intel Xeon).", "BoltzTraP2, band interpolation and search for valleys (7 atoms, 18 bands, 220 irreducible k-points): 3 s on 4 vCPUs (Intel Xeon).", "Together these used 15 vCPU-minutes."]}}